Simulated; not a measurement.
{"material": "amorphous Al₅₉Ge₄₁ oxide", "nominal_atomic_percent": {"Al": 21.81, "Ge": 15.16, "O": 63.03}, "how_its_cells_were_made": "The learned potential PET-MAD-S 1.6 cooled 6 melts of about 100 atoms (starting temperature 3200 to 3600 K) at 71 to 79 K/ps, with its pressure corrected to DFT's, to 45% of their starting temperature, and then to 300 K in a few ps. VASP, in r²SCAN+rVV10 without spin, then relaxed each glass's atoms and volume at 0 K. Springs kept the hot anions from pairing. So fast a quench leaves more disorder than a real glass has, and the composition may really crystallise or unmix.", "cell": "Number 1 of 6. One cell's values scatter about the glass's.", "atoms_in_the_cell": {"Al": 22, "Ge": 15, "O": 63}, "structure": {"method": "A learned potential's quench, last relaxed in r²SCAN+rVV10 by our DFT code.", "cubic_cell_side_angstrom": 10.763, "positions_angstrom": {"Al": [[9.63, 7.49, 8.51], [9.62, 4.91, 3.95], [3.54, 5.43, 7.37], [0.98, 3.69, 6.33], [6.71, 5.99, 3.93], [5.81, 0.8, 5.92], [3.15, 2.34, 4.38], [10.34, 2.57, 8.64], [2.46, 5.08, 2.12], [4.45, 2.87, 8.81], [10.7, 6.87, 1.8], [1.55, 1.79, 1.92], [6.27, 7.26, 8.94], [6.18, 3.87, 6.52], [0.14, 3.82, 1.32], [2.5, 0.77, 9.77], [3.2, 1.13, 6.78], [9.02, 1.87, 2.87], [5.4, 7.69, 6.05], [5.73, 0.15, 8.91], [5.34, 6.7, 1.58], [6.79, 0.06, 1.91]], "Ge": [[2.65, 9.08, 5.72], [10.68, 10.28, 9.2], [8.05, 9.84, 4.43], [8.23, 5.37, 1.08], [8.18, 7.24, 5.92], [3.64, 10.42, 2.9], [7.38, 3.21, 9.28], [7.92, 9.66, 9.83], [0.84, 5.07, 9.39], [4.2, 5.63, 10.11], [4.19, 5.32, 4.42], [8.75, 2.11, 5.6], [1.22, 6.21, 4.92], [1.96, 8.81, 0.49], [4.65, 9.13, 10.71]], "O": [[8.98, 0.72, 4.46], [5.56, 8.87, 9.2], [8.32, 5.81, 4.69], [9.47, 10.19, 10.48], [2.14, 10.52, 6.51], [0.54, 1.1, 8.83], [4.53, 3.81, 7.25], [10.04, 2.44, 6.69], [5.02, 6.41, 3.34], [7.16, 4.27, 7.9], [8.96, 3.17, 4.18], [0.2, 4.64, 5.05], [3.07, 9.21, 3.99], [2.96, 9.96, 1.36], [2.57, 5.32, 9.11], [0.67, 8.38, 1.47], [2.13, 1.69, 0.36], [7.6, 1.57, 2.03], [0.05, 6.57, 9.41], [6.68, 10.28, 0.2], [7.8, 9.64, 2.75], [1.53, 9.93, 9.93], [3.23, 7.96, 10.41], [5.2, 0.28, 2.66], [8.76, 2.24, 9.19], [9.02, 8.69, 5.3], [10.54, 2.02, 1.99], [6.0, 2.06, 9.22], [10.67, 6.46, 3.55], [5.8, 6.48, 10.58], [2.13, 2.45, 5.83], [0.51, 3.97, 8.01], [10.27, 9.07, 8.09], [2.52, 5.95, 3.71], [4.26, 6.28, 5.92], [3.04, 1.86, 8.45], [7.66, 4.33, 10.62], [5.97, 4.68, 4.97], [9.17, 6.79, 0.96], [1.65, 3.53, 2.27], [9.41, 4.45, 2.14], [6.65, 10.22, 5.36], [2.55, 1.12, 3.21], [0.99, 5.57, 1.18], [4.2, 10.75, 9.99], [0.06, 3.74, 10.32], [4.93, 0.59, 7.4], [4.19, 8.81, 6.46], [6.91, 5.78, 2.15], [4.31, 1.38, 5.23], [8.05, 7.89, 9.4], [1.43, 7.78, 5.7], [3.77, 3.8, 3.69], [7.41, 10.55, 8.43], [5.18, 8.46, 1.47], [7.0, 2.23, 6.05], [6.73, 7.3, 7.18], [9.33, 6.61, 7.05], [4.67, 6.31, 8.47], [4.56, 3.95, 10.12], [3.78, 5.75, 1.14], [6.66, 7.56, 4.8], [2.1, 5.18, 6.34]]}}, "density": {"method": "The volume that VASP's r²SCAN+rVV10 gave after the learned potential's quench.", "known_error": "It was 4% from the measured density (root mean square) in 45 oxide glasses and dense films.", "g_per_cm3": 3.58}, "thermal_conductivity": {"method": "Calculated by the harmonic theory of Allen and Feldman, in r²SCAN+rVV10 without spin, by our plane-wave PAW DFT code. That relaxed the cell's atoms again at its volume, to 0.003 eV/Å, and found its force constants by perturbation theory, at 500 eV and Γ. They were interpolated to 4×4×4 wavevectors, with the long-ranged forces of the Born charges. A mode's diffusivity sums its couplings to the others by the heat flux, and we gave that sum's delta function a Gaussian's standard deviation of 1.4 meV, which is four spacings of the lower half of the modes. The modes have Bose–Einstein statistics, and the structure is frozen at every temperature. Anharmonicity, the long free paths of sound waves, any electrons' heat and a film's interfaces are left out.", "known_error": "It usually reads low, and it failed its check on films. For about 55 bulk oxide glasses at room temperature, it gave a median 0.8 of the measured value, and 0.65 to 1.1 for eight in ten. About a quarter of those were measured as diffusivities, which we multiplied by our own heat capacities. For 19 oxide and nitride films the median was 0.8 too, but that range was 0.5 to 1.6, and it predicted the changes between one laboratory's films no better than assuming none. In–Zn and In–Ga–Zn oxides read 0.45 to 0.75, and no oxide of Hf or Zr could be checked. Other temperatures are nearly unchecked, and the cold values can be much lower still, as Si₃N₄'s was at 100 K.", "cautions": ["Some of these results are doubtful; see the notes after them."], "at_300_k_w_per_m_k": 0.896, "along_x_y_and_z_at_300_k_w_per_m_k": [0.937, 0.837, 0.914], "by_temperature_w_per_m_k": {"100 K": 0.434, "150 K": 0.608, "200 K": 0.734, "250 K": 0.827, "300 K": 0.896, "400 K": 0.986, "500 K": 1.04, "600 K": 1.07}, "notes_on_the_results": {"cautions": ["In this cell, some interpolated modes away from Γ are imaginary, and are left out.", "In this cell, halving or doubling the Gaussian changes the value at 100 K by 19%."]}}, "dielectric_response": {"method": "Perturbation theory in r²SCAN+rVV10 by our DFT code, on a shifted 2×2×2 mesh, with the ions' part from the harmonic modes at Γ. One soft mode can dominate that part in a cell.", "known_error": "These weren't themselves checked against measurements. In 356 oxide cells both constants were a median 2% above those of a method in VASP, whose static constant erred by about 25% against measured oxides. That one was 1.6 to 1.8 times too high for five of nine films with much La or Zr, and only 0.4 to 0.6 of the four highest measured constants, those of Nb₂O₅, SrTa₂O₆, LaLuO₃ and a bismuth borate.", "electronic_dielectric_constant": 2.83, "static_dielectric_constant": 8.71, "mean_born_charges_e": {"Al": 2.78, "Ge": 3.34, "O": -1.77}}, "run_times": ["r²SCAN+rVV10 relaxation, perturbation theory with a field and Allen–Feldman sums in our DFT code (100 atoms): 479 s on 16 vCPUs (AMD EPYC)."]}